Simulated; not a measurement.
{"title": "In(CH₃)₃(g) → In(CH₃)₂* + CH₃*, at two bonded surface atoms (bare Ga and bare N) on GaN(11-20)", "sort": "dissociative adsorption", "process": "epitaxy on GaN from the vapour, or its doping, pretreatment or contamination", "equation": "In(CH₃)₃(g) → In(CH₃)₂* + CH₃*", "surface": "GaN(11-20): the unreconstructed a-plane. It is clean. The site is two bonded surface atoms (Ga and N), which are bare. In the equation, * marks a group on the surface.", "molecules": ["trimethylindium"], "series": [{"series": "dissociative adsorption, as the face changes (reaction: In(CH₃)₃(g) → In(CH₃)₂* + CH₃*; crystal: GaN; cover of the other sites: none)", "what_changes": "the face", "here": "(11-20), at two bonded surface atoms (bare Ga and bare N)"}, {"series": "dissociative adsorption, as the reaction changes (crystal: GaN; face: (11-20); cover of the other sites: none; at two bonded surface atoms (bare Ga and bare N))", "what_changes": "the reaction", "here": "In(CH₃)₃(g) → In(CH₃)₂* + CH₃*"}, {"series": "dissociative adsorption, as the crystal changes (reaction: In(CH₃)₃(g) → In(CH₃)₂* + CH₃*; face: (11-20); cover of the other sites: none; site: two bonded surface atoms)", "what_changes": "the crystal", "here": "GaN, at two bonded surface atoms (bare Ga and bare N)"}], "method": {"slab": "The slab has 5 atomic layers, and was built at the bulk's r²SCAN+rVV10 lattice constants. Its lowest layer is held, as is the underside's ending of H. The top's reconstruction and cover were chosen, and weren't tested against others. For this record DFT relaxed all but the 32 held atoms of the slab's 96 (Ga₄₀N₄₀H₁₆), in a periodic cell of 11.01 by 10.35 Å at 90° (1.14 nm²) that is 25 Å high.", "dft": "Plane-wave PAW DFT in our DFT code, with a cutoff of 510 eV (around which the plane waves fade out), a 2×2 mesh of k-points shifted from Γ by 0.5 and 0.5 of a step, Gaussian smearing of 0.02 eV and a dipole correction. Each gas is one molecule in a box, at the same cutoff. Structures were converged on r²SCAN+rVV10's own forces, to 0.03 eV/Å unless a doubt says otherwise, by our optimiser, in which a learned potential only chooses the next point. Each energy is then a single point with a search for lower electronic states, magnetic ones included. The values in HSE06-D3(BJ), rev-vdW-DF2, RPBE and ωB97M-V are such single points on r²SCAN+rVV10's structures, and not those methods' own minima or saddles. RPBE has no dispersion term, so can put a state that dispersion binds, as it does a large adsorbed molecule, far too high.", "search": "Paths were searched with the potential PET-MAD (PET-MAD-S 1.6, learned from r²SCAN without spin), with D3(BJ) added. From 2 choices of reacting atoms it relaxed 104 poses with the bonds half made, tried to climb from 17 of them to saddles, and drove the bonds from 10 other starts, and found 6 paths, repeats included. The choices were of these sorts: In(CH₃)₂ goes to the Ga atom and CH₃ to the N atom; In(CH₃)₂ goes to the N atom and CH₃ to the Ga atom. 2 of the lowest paths were then tried in DFT. The record gives one that runs downhill from the gas if there is one, and otherwise the lowest, preferring those without side reactions. Each saddle has a negative curvature in DFT, and was followed down on both sides. A lower path, or another reaction altogether, may exist. Any barrier between the gas and the path's start wasn't searched for in DFT.", "zero_point_terms": "They are harmonic, from the vibrations of 19 atoms at and around the reacting bonds, with all the others held. Each is for r²SCAN+rVV10's own states, and needn't suit a method whose value is between others.", "warnings": "The optimiser's points go through the program's interface for dynamics, which can warn of a trajectory's energy whenever the search jumps to an unrelated structure. A real change of electronic state at a given structure shows against its single point, and is then listed as a doubt."}, "known_errors": ["This sort of step missed our check against measurements. Against 3 measured activation energies of hydrides' and HCl's sticking on Si(001) and Ge(001), with zero-point terms added and the lowest of our mechanisms for each, r²SCAN+rVV10 was off by 0.33 eV on average (98% of their mean size), and too low in each. On the same structures the error was 0.26 eV (77%) in HSE06-D3(BJ), 0.21 eV (62%) in rev-vdW-DF2, 0.19 eV (57%) in RPBE. An apparent activation energy of sticking is only a rough measure of the saddle's energy from the gas.", "In 94 random steps of this kind, a second search with two to four times the tries found a path more than 0.1 eV lower, or one with no barrier, in 6, where barriers averaged 1.0 eV. Six slower ones hadn't ended, and neither search can find a mechanism that wasn't among its routes.", "On our structures, mostly of non-metals, VASP's single points repeated 133 of r²SCAN+rVV10's barriers to 0.008 eV on average (1% of their mean size), and 159 reaction energies to 0.012 eV (1%). A finer k-mesh moved such values by under 0.01 eV on average (under 1%), and by 0.17 eV at most.", "Energies are electronic ones, extrapolated to no smearing, with no zero-point, thermal or entropy terms and no spin–orbit coupling. They hold for this slab and coverage, and the slab's size wasn't varied for this case."], "doubts": ["Some of these results are doubtful; see the notes after them."], "reacting_bonds": {"site_and_mechanism": "In(CH₃)₂ goes to the N atom and CH₃ to the Ga atom", "bonds_to_form": ["In97–N7", "C98–Ga10"], "bonds_to_break": ["In97–C98"]}, "outcome": "One saddle was found on the path.", "values": [{"quantity": "barrier"}, {"quantity": "saddle's energy from the gas", "definition": "The energy of the saddle less that of the reactants apart. It's negative where the saddle lies below the gas's level.", "eV": {"r²SCAN+rVV10": -1.62, "HSE06-D3(BJ)": -1.72, "rev-vdW-DF2": -1.21, "RPBE": -0.02, "ωB97M-V": -1.6}, "agreement": "The slab's 4 methods with dispersion agree on the sign, and span 0.51 eV, or 31% of r²SCAN+rVV10's value.", "zero_point_term_to_add_eV": {"r²SCAN+rVV10": 0.02}}, {"quantity": "reverse barrier"}, {"quantity": "adsorption energy"}, {"quantity": "reaction energy", "definition": "The energy of the path's end less that of the reactants apart. It's negative where the step releases energy. The product is the minimum in which this path ends, and may not be the lowest.", "eV": {"r²SCAN+rVV10": -2.2, "HSE06-D3(BJ)": -2.29, "rev-vdW-DF2": -1.87, "RPBE": -0.69, "ωB97M-V": -2.21}, "agreement": "The slab's 4 methods with dispersion agree on the sign, and span 0.42 eV, or 19% of r²SCAN+rVV10's value. RPBE, without dispersion, has the same sign as r²SCAN+rVV10.", "zero_point_term_to_add_eV": {"r²SCAN+rVV10": 0.07}}], "states": {"about": "All of these are r²SCAN+rVV10's, unless a key names another method. An atom's number is its place in the cell, and a bonded neighbour is any atom within about 1.3 times the sum of the covalent radii, which at a saddle can be a mere contact. Energies count from the surface before the step, with any arriving gas far away. An imaginary wavenumber is from DFT's curvature along a direction that the optimiser's model gave, so its size is a lower limit. A slab's gap and edges are those of the whole thin slab at its k-points, surface states and underside included, so they aren't the material's own. Those points omit Γ, so they can overstate even the slab's gap, and serve only to compare states. Where a molecule has no bound empty level, its LUMO is a state of its box. The dipole is the whole cell's, and is positive where its positive end is on top.", "in_order": [{"state": "the surface before the step", "is": "a minimum", "bonded_neighbours_Å": {"N7": "Ga5 1.83, Ga10 1.85, Ga25 1.92", "Ga10": "N12 1.83, N7 1.85, N24 1.92"}, "bader_charges_e": {"N7": -1.58, "Ga10": 1.57}, "gap_eV": {"r²SCAN+rVV10": 3.13, "HSE06-D3(BJ)": 3.98}, "band_edges_from_the_vacuum_eV": {"r²SCAN+rVV10": {"highest_filled": -6.19, "lowest_empty": -3.05}, "HSE06-D3(BJ)": {"highest_filled": -6.61, "lowest_empty": -2.63}}, "dipole_e_Å": 0.05}, {"state": "the arriving gas", "is": "a molecule of InC₃H₉", "lengths_Å": {"In97–C98": 2.17}, "bonded_neighbours_Å": {"In97": "C106 2.17, C102 2.17, C98 2.17", "C98": "H100 1.09, H101 1.09, H99 1.09, In97 2.17"}, "bader_charges_e": {"In97": 1.23, "C98": -0.38}, "homo_lumo_gap_eV": {"r²SCAN+rVV10": 4.76, "HSE06-D3(BJ)": 5.4}}, {"state": "the path's start", "is": "a minimum", "energy_eV": -2.0, "lengths_Å": {"In97–N7": 2.2, "C98–Ga10": 3.44, "In97–C98": 2.15}, "bonded_neighbours_Å": {"N7": "Ga5 1.88, Ga10 1.91, Ga25 1.98, In97 2.20", "Ga10": "N12 1.81, N24 1.89, N7 1.91", "In97": "C98 2.15, C102 2.16, C106 2.59, N7 2.20", "C98": "H99 1.09, H101 1.09, H100 1.09, In97 2.15"}, "bader_charges_e": {"N7": -1.62, "Ga10": 1.54, "In97": 1.36, "C98": -0.39, "sum over the atoms from the gas": 0.14}, "gap_eV": {"r²SCAN+rVV10": 2.73, "HSE06-D3(BJ)": 3.59}, "dipole_e_Å": 0.42, "other_bonds_since_the_reactants": "Ga13–C106 formed"}, {"state": "the saddle", "is": "a saddle", "energy_eV": -1.62, "lengths_Å": {"In97–N7": 2.21, "C98–Ga10": 2.43, "In97–C98": 2.28}, "angles_deg": {"C98–In97–N7": 90, "In97–C98–Ga10": 75}, "imaginary_wavenumber_per_cm": 108, "bonded_neighbours_Å": {"N7": "Ga5 1.86, Ga25 1.92, Ga10 1.94, In97 2.21", "Ga10": "N12 1.84, N24 1.92, N7 1.94, C98 2.43", "In97": "C102 2.16, C98 2.28, C106 2.30, N7 2.21", "C98": "H101 1.09, H99 1.09, H100 1.11, In97 2.28, Ga10 2.43"}, "bader_charges_e": {"N7": -1.64, "Ga10": 1.61, "In97": 1.36, "C98": -0.47, "sum over the atoms from the gas": 0.06}, "gap_eV": {"r²SCAN+rVV10": 2.94, "HSE06-D3(BJ)": 3.82}, "dipole_e_Å": 0.37, "other_bonds_since_the_reactants": "Ga13–C106 formed"}, {"state": "the path's end", "is": "a minimum", "energy_eV": -2.2, "lengths_Å": {"In97–N7": 2.16, "C98–Ga10": 1.98, "In97–C98": 3.1}, "bonded_neighbours_Å": {"N7": "Ga5 1.87, Ga25 1.92, Ga10 2.04, In97 2.16", "Ga10": "N12 1.89, N24 1.99, N7 2.04, C98 1.98", "In97": "C106 2.15, C102 2.15, N7 2.16", "C98": "H99 1.09, H100 1.09, H101 1.10, Ga10 1.98"}, "bader_charges_e": {"N7": -1.64, "Ga10": 1.56, "In97": 1.31, "C98": -0.44, "sum over the atoms from the gas": 0.17}, "gap_eV": {"r²SCAN+rVV10": 2.62, "HSE06-D3(BJ)": 3.46}, "dipole_e_Å": 0.45}]}, "structures": {"about": "Positions in Å of the reacting groups and the atoms that hold them, with the vacuum along +z. The slab is periodic in its plane, so two bonded atoms may be printed a cell apart. The minima and saddles are r²SCAN+rVV10's.", "the path's start": "Ga5 4.79 2.67 13.40; N7 4.59 4.52 13.66; Ga10 6.30 5.36 13.41; N12 6.39 7.15 13.65; Ga13 4.60 7.85 13.79; N24 7.33 4.55 12.05; Ga25 3.63 5.23 12.08; In97 3.93 5.04 15.69; C98 5.77 5.12 16.81; H99 5.60 5.27 17.87; H100 6.32 4.18 16.67; H101 6.37 5.94 16.42; C102 1.90 4.38 16.00; H103 1.81 3.94 16.99; H104 1.20 5.22 15.97; H105 1.62 3.61 15.28; C106 3.58 7.60 15.54; H107 2.64 7.05 15.64; H108 4.19 7.54 16.45; H109 3.22 8.64 15.52", "the saddle": "Ga5 4.77 2.69 13.40; N7 4.59 4.53 13.58; Ga10 6.36 5.32 13.55; N12 6.43 7.15 13.62; Ga13 4.70 7.84 13.64; N24 7.34 4.55 12.09; Ga25 3.64 5.22 12.06; In97 4.42 5.26 15.66; C98 6.66 5.00 15.94; H99 6.67 4.16 16.64; H100 7.48 4.71 15.25; H101 7.04 5.90 16.43; C102 3.06 4.00 16.77; H103 3.61 3.22 17.30; H104 2.48 4.57 17.49; H105 2.37 3.51 16.07; C106 3.69 7.45 15.67; H107 3.13 7.11 16.55; H108 4.33 8.25 16.03; H109 2.86 7.85 15.07", "the path's end": "Ga5 4.78 2.70 13.40; N7 4.57 4.54 13.64; Ga10 6.48 5.25 13.78; N12 6.42 7.13 13.63; Ga13 4.78 7.90 13.43; N24 7.31 4.56 12.11; Ga25 3.67 5.22 12.09; In97 4.00 4.84 15.70; C98 7.09 4.65 15.57; H99 6.93 3.58 15.74; H100 8.16 4.85 15.66; H101 6.61 5.23 16.38; C102 3.71 2.87 16.49; H103 4.64 2.30 16.36; H104 3.44 2.86 17.54; H105 2.92 2.39 15.91; C106 3.73 6.92 16.16; H107 3.32 7.06 17.16; H108 4.69 7.44 16.10; H109 3.01 7.35 15.45"}, "notes_on_the_results": {"doubts": ["Off the path, the search met a minimum at -2.29 eV in r²SCAN+rVV10, in which bonds have already changed (Ga5–C106 formed, and In97–C106 parted). So there may be an easier way, and no value counts from it."]}, "run_times": ["relaxations with the learned potential PET-MAD and D3(BJ) (96 atoms): 20 s on 8 vCPUs (Intel Xeon).", "search for the step's paths with the learned potential PET-MAD and D3(BJ) (109 atoms): 1,911 s on 16 vCPUs (Intel Xeon).", "r²SCAN+rVV10 relaxation in our DFT code, with the learned potential PET-MAD choosing the steps, 3 runs (96 to 109 atoms): 49 to 205 s each on 16 vCPUs (AMD EPYC, Intel Xeon).", "r²SCAN+rVV10 single point in our DFT code, with a search for lower electronic states, 6 runs (96 to 109 atoms): 94 to 396 s each on 16 vCPUs (AMD EPYC, Intel Xeon).", "r²SCAN+rVV10 relaxation of a molecule in our DFT code, with the learned potential PET-MAD choosing the steps (13 atoms): 17 s on 8 vCPUs (AMD EPYC).", "r²SCAN+rVV10 single point of a molecule in our DFT code, with a search for lower electronic states (13 atoms): 26 s on 8 vCPUs (AMD EPYC).", "r²SCAN+rVV10 search for saddles and their ends in our DFT code, with the learned potential PET-MAD choosing the steps (109 atoms): 2,499 s on 16 vCPUs (Intel Xeon).", "rev-vdW-DF2 single point of a molecule in our DFT code, with a search for lower electronic states (13 atoms): 21 s on 8 vCPUs (AMD EPYC).", "RPBE single point of a molecule in our DFT code, with a search for lower electronic states (13 atoms): 12 s on 8 vCPUs (AMD EPYC).", "HSE06-D3(BJ) single point of a molecule in our DFT code, with a search for lower electronic states (13 atoms): 28 s on 8 vCPUs (AMD EPYC).", "ωB97M-V single point of a molecule in our DFT code, with a search for lower electronic states (13 atoms): 71 s on 8 vCPUs (AMD EPYC).", "rev-vdW-DF2 single point in our DFT code, with a search for lower electronic states, 2 runs (96 to 109 atoms): 62 to 80 s each on 16 vCPUs (AMD EPYC).", "RPBE single point in our DFT code, with a search for lower electronic states, 2 runs (96 to 109 atoms): 54 to 88 s each on 16 vCPUs (AMD EPYC, Intel Xeon).", "HSE06-D3(BJ) single point in our DFT code, with a search for lower electronic states (96 atoms): 21 s on one H100.", "ωB97M-V single point in our DFT code, with a search for lower electronic states (96 atoms): 49 s on one H200.", "rev-vdW-DF2 single points on 3 structures in our DFT code, with a search for lower electronic states (109 atoms): 485 s on 16 vCPUs (Intel Xeon).", "RPBE single points on 3 structures in our DFT code, with a search for lower electronic states (109 atoms): 272 s on 16 vCPUs (AMD EPYC).", "HSE06-D3(BJ) single points on 3 structures in our DFT code, with a search for lower electronic states (109 atoms): 2,464 s on 16 vCPUs (AMD EPYC).", "ωB97M-V single points on 3 structures in our DFT code, with a search for lower electronic states (109 atoms): 5,291 s on 16 vCPUs (AMD EPYC).", "r²SCAN+rVV10 force constants by finite differences in our DFT code, 5 runs (96 to 109 atoms): 508 to 4,798 s each on 16 vCPUs (AMD EPYC, Intel Xeon).", "r²SCAN+rVV10 force constants by finite differences in our DFT code (13 atoms): 400 s on 8 vCPUs (AMD EPYC).", "HSE06-D3(BJ) single point in our DFT code, with a search for lower electronic states (109 atoms): 1,409 s on 16 vCPUs (Intel Xeon).", "ωB97M-V single point in our DFT code, with a search for lower electronic states (109 atoms): 2,118 s on 16 vCPUs (AMD EPYC)."]}